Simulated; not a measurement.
{"material": "amorphous Mg₃₀Sn₂₈In₂₃Si₁₉ oxide", "family": "amorphous oxide semiconductors", "design": {"base": "Sn", "second": "Si", "second_percent": 19, "third": "Mg", "third_percent": 30, "fourth": "In", "fourth_percent": 23}, "nominal_atomic_percent": {"In": 8.9, "Mg": 11.61, "O": 61.32, "Si": 7.35, "Sn": 10.83}, "method": "One cell of this glass, which learned potentials quenched from the melt and DFT then relaxed. One cell's values scatter about the glass's. Springs kept the hot anions from pairing. So fast a quench leaves more disorder than a real glass has, and the composition may really crystallise or unmix. VASP then calculated the cells in r²SCAN+rVV10 at one k-point, without spin. A cell counts as relaxed if no force is over 0.15 eV/Å. A learned potential proposes how the ions follow a strain or a field, and directions in which it slides are pinned. That can leave one cell's modulus a fifth too high. The moduli are Voigt's averages, an upper bound. Neighbours are counted within 1.32 times the cation's usual distance to its three nearest anions, and their means are over the cations. The mean bond length averages each kind of bond's median. The formation energy is from the elements' crystals and molecules, whose runs had their own cutoff and k-meshes, with no correction. The electrons' responses are plain r²SCAN's. The spectrum is of independent electrons on a finer mesh, with the empty bands raised by HSE06's shift. Tauc's line is fitted where α is 30,000 to 200,000 per cm, and no gap is given where it ends well below the cells' lowest transitions. The index is at 633 nm, from ε∞ in a finite field, with that spectrum's dispersion.", "check_against_measurements": {"summary": "Against measurements on dense films and bulk glasses of oxides and oxynitrides, this method's mean error, and its root-mean-square error in a change, were: density 1% low and 5% (45 cases); Young's modulus 18% low and 21% (29 cases); index 1% high and 3% (34 cases); dielectric constant κ 3% low and 37% (76 cases); Tauc gap 13% low and 23% (31 cases, and 1 with no value). Over amorphous materials of all sorts, they were 1% high and 2% for 50 bond lengths, and 1% high and 13% for 53 coordination numbers. No formation energy or thermal conductivity was compared.", "properties": {"density": {"bar": "met", "least_change_taken_as_resolved": "12%"}, "Young's modulus": {"bar": "missed, with an error in a change of 21% (23% among films), against a bar of 11% and 64% for predicting no change", "least_change_taken_as_resolved": "26%"}, "refractive index": {"bar": "missed, with an error in a change of 4.1% among films, against a bar of 3.5% and 19% for predicting no change", "least_change_taken_as_resolved": "7%"}, "dielectric constant κ": {"bar": "missed, with an error in a change of 37% (45% among films), against a bar of 15% and 90% for predicting no change", "least_change_taken_as_resolved": "57%"}, "mean bond length": {"bar": "missed, with an error in a change of 2.7% among films, against a bar of 2% and 22% for predicting no change", "least_change_taken_as_resolved": "4%"}, "mean coordination number": {"bar": "missed, with an error in a change of 13% (15% among films), against a bar of 10% and 69% for predicting no change", "least_change_taken_as_resolved": "17%"}}}, "atoms_in_the_cell": {"In": 10, "Mg": 12, "O": 63, "Si": 7, "Sn": 11}, "density_g_per_cm3": 5.168, "youngs_modulus_gpa": 108.04, "mean_coordination": 5.2, "mean_bond_length_angstrom": 2.02, "formation_energy_ev_per_atom": -2.276, "static_dielectric_constant": 14.176, "refractive_index": 1.898, "bulk_modulus_gpa": 100.695, "shear_modulus_gpa": 40.888, "electronic_dielectric_constant": 3.471, "hse06_gap_between_levels_at_gamma_ev": 2.933, "failures": [], "structure_from_the_learned_potential": {"cubic_cell_side_angstrom": 10.844, "positions_angstrom": {"In": [[8.196, 0.255, 5.651], [3.201, 2.514, 9.117], [8.377, 2.599, 2.638], [5.125, 5.981, 3.484], [4.19, 3.684, 1.54], [2.063, 2.031, 4.059], [7.312, 5.45, 0.221], [0.853, 2.981, 1.228], [6.311, 3.246, 4.815], [0.614, 1.403, 6.718]], "Mg": [[8.726, 0.015, 0.68], [5.896, 9.059, 7.372], [3.135, 7.401, 0.985], [8.468, 7.647, 5.368], [0.294, 0.298, 9.883], [6.309, 2.225, 10.798], [9.489, 6.246, 7.829], [3.27, 4.115, 6.557], [4.72, 5.507, 9.405], [3.454, 7.533, 6.276], [3.407, 9.832, 3.666], [6.365, 0.329, 2.362]], "O": [[7.285, 9.054, 8.871], [0.548, 6.043, 8.881], [1.69, 8.594, 5.067], [9.516, 9.356, 5.275], [5.641, 3.937, 3.052], [8.887, 5.34, 9.602], [5.191, 7.085, 7.336], [10.728, 0.871, 0.99], [6.86, 8.967, 5.513], [1.061, 7.626, 10.712], [7.248, 1.379, 4.02], [10.843, 3.927, 10.493], [2.347, 5.765, 6.029], [4.944, 1.322, 1.297], [4.606, 7.712, 4.63], [6.706, 7.645, 3.189], [6.151, 4.759, 8.078], [8.911, 10.797, 7.565], [6.315, 0.601, 6.848], [8.857, 7.111, 0.682], [7.177, 9.497, 1.026], [1.011, 6.365, 3.919], [7.768, 6.416, 6.705], [2.244, 0.065, 2.344], [0.368, 5.426, 1.68], [5.64, 5.252, 5.482], [9.665, 8.306, 8.006], [7.59, 1.457, 1.176], [5.204, 1.844, 9.228], [4.25, 9.225, 0.769], [2.72, 8.161, 2.757], [8.454, 4.077, 4.423], [3.034, 0.99, 7.704], [0.978, 10.317, 7.486], [1.951, 2.786, 5.967], [0.182, 8.606, 2.741], [3.207, 6.639, 9.939], [2.153, 10.522, 10.055], [2.65, 2.207, 0.209], [2.09, 8.004, 7.994], [3.39, 4.345, 8.443], [7.643, 3.088, 6.425], [7.834, 2.567, 9.348], [9.106, 6.866, 3.653], [5.946, 6.848, 10.432], [5.389, 9.944, 3.498], [0.142, 1.901, 8.715], [2.417, 3.354, 2.596], [9.709, 4.25, 7.27], [8.369, 4.538, 1.764], [3.703, 0.824, 4.46], [3.98, 9.602, 6.535], [9.023, 10.182, 2.561], [5.635, 4.102, 0.021], [0.667, 0.531, 4.434], [4.777, 9.563, 8.992], [4.867, 2.787, 6.348], [9.515, 10.09, 9.977], [3.99, 5.803, 1.823], [9.729, 1.997, 5.726], [10.729, 4.517, 5.069], [10.393, 3.013, 2.853], [10.667, 6.818, 6.224]], "Si": [[9.229, 3.552, 5.837], [5.894, 8.637, 4.244], [0.848, 5.796, 5.448], [6.238, 5.911, 6.894], [1.777, 7.031, 9.33], [8.81, 9.585, 8.616], [1.391, 7.9, 3.572]], "Sn": [[5.911, 8.805, 10.464], [0.199, 10.61, 2.681], [9.628, 3.358, 9.063], [6.393, 2.676, 7.898], [10.495, 6.053, 10.797], [2.915, 9.868, 8.314], [0.15, 8.829, 6.481], [9.882, 5.073, 3.129], [4.425, 0.774, 6.244], [3.377, 0.234, 0.719], [8.527, 8.237, 2.266]]}}, "structure_relaxed_by_dft": {"cubic_cell_side_angstrom": 10.827, "positions_angstrom": {"In": [[8.192, 0.253, 5.637], [3.155, 2.5, 9.088], [8.392, 2.582, 2.637], [5.099, 5.967, 3.474], [4.181, 3.665, 1.525], [2.019, 2.063, 4.066], [7.297, 5.433, 0.23], [0.862, 2.962, 1.221], [6.313, 3.253, 4.801], [0.6, 1.393, 6.716]], "Mg": [[8.714, 0.016, 0.682], [5.89, 9.053, 7.358], [3.143, 7.39, 0.976], [8.46, 7.627, 5.368], [0.301, 0.301, 9.882], [6.298, 2.214, 10.775], [9.475, 6.231, 7.823], [3.273, 4.112, 6.554], [4.71, 5.495, 9.401], [3.457, 7.516, 6.264], [3.384, 9.82, 3.676], [6.352, 0.337, 2.365]], "O": [[7.272, 9.06, 8.857], [0.55, 6.016, 8.863], [1.686, 8.576, 5.049], [9.508, 9.336, 5.265], [5.619, 3.929, 3.041], [8.863, 5.333, 9.583], [5.186, 7.082, 7.327], [10.701, 0.872, 0.997], [6.853, 8.938, 5.507], [1.045, 7.629, 10.677], [7.241, 1.378, 4.013], [10.798, 3.922, 10.505], [2.357, 5.757, 6.022], [4.941, 1.317, 1.287], [4.591, 7.695, 4.616], [6.686, 7.642, 3.167], [6.131, 4.748, 8.07], [8.919, 10.786, 7.548], [6.315, 0.599, 6.828], [8.837, 7.106, 0.681], [7.164, 9.494, 1.022], [1.004, 6.344, 3.916], [7.766, 6.399, 6.706], [2.229, 0.054, 2.334], [0.373, 5.449, 1.677], [5.642, 5.251, 5.47], [9.658, 8.285, 7.999], [7.577, 1.458, 1.177], [5.177, 1.845, 9.212], [4.248, 9.206, 0.77], [2.721, 8.143, 2.745], [8.447, 4.078, 4.413], [3.039, 0.979, 7.669], [0.977, 10.297, 7.481], [1.935, 2.797, 5.983], [0.176, 8.587, 2.719], [3.206, 6.651, 9.913], [2.161, 10.521, 10.029], [2.649, 2.213, 0.215], [2.075, 7.99, 7.96], [3.373, 4.344, 8.445], [7.637, 3.099, 6.42], [7.821, 2.542, 9.335], [9.087, 6.856, 3.649], [5.939, 6.833, 10.417], [5.37, 9.947, 3.515], [0.165, 1.905, 8.718], [2.417, 3.364, 2.596], [9.713, 4.236, 7.267], [8.373, 4.521, 1.761], [3.663, 0.84, 4.44], [3.985, 9.583, 6.505], [8.999, 10.174, 2.572], [5.627, 4.092, 0.019], [0.671, 0.516, 4.45], [4.765, 9.547, 8.972], [4.858, 2.789, 6.333], [9.512, 10.072, 9.968], [3.977, 5.786, 1.805], [9.71, 1.989, 5.71], [10.711, 4.498, 5.069], [10.408, 3.001, 2.865], [10.652, 6.796, 6.22]], "Si": [[9.225, 3.552, 5.827], [5.878, 8.623, 4.237], [0.853, 5.774, 5.45], [6.231, 5.901, 6.889], [1.769, 7.022, 9.303], [8.807, 9.57, 8.604], [1.385, 7.877, 3.553]], "Sn": [[5.901, 8.789, 10.445], [0.192, 10.594, 2.689], [9.611, 3.35, 9.056], [6.377, 2.666, 7.882], [10.47, 6.051, 10.776], [2.91, 9.854, 8.288], [0.164, 8.805, 6.473], [9.88, 5.07, 3.125], [4.427, 0.773, 6.205], [3.373, 0.229, 0.72], [8.504, 8.226, 2.266]]}}, "run_times": ["melt and quench on the learned potential PET-MAD-S 1.6 (with VASP's single points, to correct its pressure), 6 runs (96 to 103 atoms): 1,686 to 4,146 s each on 16 vCPUs (AMD EPYC, Intel Xeon).", "r²SCAN+rVV10 relaxation in VASP, 6 runs (96 to 103 atoms): 402 to 1,600 s each on 16 vCPUs (AMD EPYC, Intel Xeon).", "r²SCAN response to a field in VASP, 4 runs (96 to 103 atoms): 1,340 to 2,166 s each on 16 vCPUs (AMD EPYC, Intel Xeon).", "r²SCAN+rVV10 force constants in VASP, 4 runs (96 to 103 atoms): 607 to 892 s each on 16 vCPUs (AMD EPYC, Intel Xeon).", "r²SCAN+rVV10 elastic constants in VASP, 6 runs (96 to 103 atoms): 1,086 to 2,248 s each on 16 vCPUs (AMD EPYC).", "HSE06 levels in VASP, 4 runs (96 to 103 atoms): 182 to 361 s each on 16 vCPUs (AMD EPYC).", "r²SCAN optical spectrum in VASP, 4 runs (96 to 103 atoms): 1,132 to 2,009 s each on 16 vCPUs (AMD EPYC)."]}